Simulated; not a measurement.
{"formula": "SiC", "space_group": "P3m1", "property": "Raman spectrum", "method": {"name": "harmonic modes at Γ, from force constants, Born charges and Raman tensors by perturbation theory in r²SCAN, with Placzek's formula for a powder's areas at 532 nm and 300 K, off resonance", "program": "Our DFT code, with our own scripts for the modes, their symmetries and their areas", "known_error": "In our tests on 40 insulators, half of 110 measured Raman lines were met within 1.4%, and nine in ten within 7%; the line of largest area was the one that is measured strongest in 8 of 10 crystals (whose spectra we took from memory), and no efficiency was set against a measured one."}, "notes": ["Strongest means of largest area. Widths aren't calculated, and a narrow line may stand taller.", "Only a few kinds of bond are examined in naming a mode's motion, so it may also stretch others.", "Stability away from Γ wasn't calculated.", "The remaining notes are on the crystal's structure and ground state.", "The gap in r²SCAN is typically 20 to 30% too narrow, by our tests."], "caution": "The crystal's structure or ground state is in some doubt; see the notes after the results.", "structure": {"cell": {"a": 3.079, "c": 35.243}, "sites": [["Si", "1a", 0, 0, 0], ["Si", "1a", 0, 0, 0.143], ["Si", "1a", 0, 0, 0.3572], ["Si", "1a", 0, 0, 0.5714], ["Si", "1a", 0, 0, 0.7143], ["Si", "1b", "1/3", "2/3", 0.0715], ["Si", "1b", "1/3", "2/3", 0.2857], ["Si", "1b", "1/3", "2/3", 0.4286], ["Si", "1b", "1/3", "2/3", 0.6429], ["Si", "1b", "1/3", "2/3", 0.8572], ["Si", "1c", "2/3", "1/3", 0.2143], ["Si", "1c", "2/3", "1/3", 0.5], ["Si", "1c", "2/3", "1/3", 0.7857], ["Si", "1c", "2/3", "1/3", 0.9286], ["C", "1a", 0, 0, 0.0536], ["C", "1a", 0, 0, 0.1965], ["C", "1a", 0, 0, 0.4109], ["C", "1a", 0, 0, 0.6249], ["C", "1a", 0, 0, 0.7679], ["C", "1b", "1/3", "2/3", 0.1252], ["C", "1b", "1/3", "2/3", 0.3392], ["C", "1b", "1/3", "2/3", 0.4822], ["C", "1b", "1/3", "2/3", 0.6966], ["C", "1b", "1/3", "2/3", 0.9109], ["C", "1c", "2/3", "1/3", 0.2679], ["C", "1c", "2/3", "1/3", 0.5536], ["C", "1c", "2/3", "1/3", 0.8392], ["C", "1c", "2/3", "1/3", 0.9822]], "relaxed_in": "r²SCAN", "starting_structure": "a measured one from the Crystallography Open Database"}, "values": {"lines_allowed_by_symmetry": 54, "strongest_line_cm-1": 791, "strongest_line_percent_of_area": 32, "strongest_line_efficiency_1e-9_per_cm_per_sr": 47, "total_efficiency_1e-9_per_cm_per_sr": 150, "lines": [{"frequency_cm-1": 69, "symmetry": "E", "area_percent_of_strongest": "<1", "kinetic_energy_and_motion": "Si 70%, C 30%"}, {"frequency_cm-1": 69, "symmetry": "E", "area_percent_of_strongest": "<1", "kinetic_energy_and_motion": "Si 70%, C 30%"}, {"frequency_cm-1": 126, "symmetry": "A1", "area_percent_of_strongest": "<1", "kinetic_energy_and_motion": "Si 70%, C 30%"}, {"frequency_cm-1": 126, "symmetry": "A1", "area_percent_of_strongest": "<1", "kinetic_energy_and_motion": "Si 70%, C 30%"}, {"frequency_cm-1": 129, "symmetry": "E", "area_percent_of_strongest": "<1", "kinetic_energy_and_motion": "Si 71%, C 29%"}, {"frequency_cm-1": 132, "symmetry": "E", "area_percent_of_strongest": 14, "kinetic_energy_and_motion": "Si 71%, C 29%"}, {"frequency_cm-1": 182, "symmetry": "E", "area_percent_of_strongest": "<1", "kinetic_energy_and_motion": "Si 72%, C 28%"}, {"frequency_cm-1": 183, "symmetry": "E", "area_percent_of_strongest": "<1", "kinetic_energy_and_motion": "Si 72%, C 28%"}, {"frequency_cm-1": 221, "symmetry": "E", "area_percent_of_strongest": "<1", "kinetic_energy_and_motion": "Si 73%, C 27%"}, {"frequency_cm-1": 223, "symmetry": "E", "area_percent_of_strongest": 2, "kinetic_energy_and_motion": "Si 73%, C 27%"}, {"frequency_cm-1": 246, "symmetry": "A1", "area_percent_of_strongest": "<1", "kinetic_energy_and_motion": "Si 72%, C 28%"}, {"frequency_cm-1": 247, "symmetry": "A1", "area_percent_of_strongest": "<1", "kinetic_energy_and_motion": "Si 71%, C 29%"}, {"frequency_cm-1": 248, "symmetry": "E", "area_percent_of_strongest": "<1", "kinetic_energy_and_motion": "Si 74%, C 26%"}, {"frequency_cm-1": 252, "symmetry": "E", "area_percent_of_strongest": 1, "kinetic_energy_and_motion": "Si 74%, C 26%"}, {"frequency_cm-1": 266, "symmetry": "E", "area_percent_of_strongest": "<1", "kinetic_energy_and_motion": "Si 75%, C 25%"}, {"frequency_cm-1": 266, "symmetry": "E", "area_percent_of_strongest": "<1", "kinetic_energy_and_motion": "Si 75%, C 25%"}, {"frequency_cm-1": 272, "symmetry": "E", "area_percent_of_strongest": 1, "kinetic_energy_and_motion": "Si 75%, C 25%"}, {"frequency_cm-1": 358, "symmetry": "A1", "area_percent_of_strongest": "<1", "kinetic_energy_and_motion": "Si 74%, C 26%"}, {"frequency_cm-1": 359, "symmetry": "A1", "area_percent_of_strongest": "<1", "kinetic_energy_and_motion": "Si 74%, C 26%"}, {"frequency_cm-1": 455, "symmetry": "A1", "area_percent_of_strongest": 1, "kinetic_energy_and_motion": "Si 78%, C 22%"}, {"frequency_cm-1": 458, "symmetry": "A1", "area_percent_of_strongest": "<1", "kinetic_energy_and_motion": "Si 78%, C 22%"}, {"frequency_cm-1": 535, "symmetry": "A1", "area_percent_of_strongest": "<1", "kinetic_energy_and_motion": "Si 85%, C 15%"}, {"frequency_cm-1": 540, "symmetry": "A1", "area_percent_of_strongest": "<1", "kinetic_energy_and_motion": "Si 84%, C 16%"}, {"frequency_cm-1": 595, "symmetry": "A1", "area_percent_of_strongest": "<1", "kinetic_energy_and_motion": "Si 94%"}, {"frequency_cm-1": 595, "symmetry": "A1", "area_percent_of_strongest": "<1", "kinetic_energy_and_motion": "Si 94%"}, {"frequency_cm-1": 617, "symmetry": "A1", "area_percent_of_strongest": "<1", "kinetic_energy_and_motion": "Si 100%"}, {"frequency_cm-1": 769, "symmetry": "E", "area_percent_of_strongest": 10, "kinetic_energy_and_motion": "C 74%, Si 26%; stretches Si–C"}, {"frequency_cm-1": 770, "symmetry": "E", "area_percent_of_strongest": 13, "kinetic_energy_and_motion": "C 74%, Si 26%; stretches Si–C"}, {"frequency_cm-1": 770, "symmetry": "E", "area_percent_of_strongest": "<1", "kinetic_energy_and_motion": "C 74%, Si 26%; stretches Si–C"}, {"frequency_cm-1": 771, "symmetry": "E", "area_percent_of_strongest": 4, "kinetic_energy_and_motion": "C 74%, Si 26%; stretches Si–C"}, {"frequency_cm-1": 778, "symmetry": "E", "area_percent_of_strongest": "<1", "kinetic_energy_and_motion": "C 74%, Si 26%; stretches Si–C"}, {"frequency_cm-1": 781, "symmetry": "E", "area_percent_of_strongest": 1, "kinetic_energy_and_motion": "C 74%, Si 26%; stretches Si–C"}, {"frequency_cm-1": 782, "symmetry": "E", "area_percent_of_strongest": "<1", "kinetic_energy_and_motion": "C 74%, Si 26%; stretches Si–C"}, {"frequency_cm-1": 787, "symmetry": "E", "area_percent_of_strongest": 8, "kinetic_energy_and_motion": "C 72%, Si 28%; stretches Si–C"}, {"frequency_cm-1": 788, "symmetry": "E", "area_percent_of_strongest": "<1", "kinetic_energy_and_motion": "C 72%, Si 28%; stretches Si–C"}, {"frequency_cm-1": 791, "symmetry": "A1", "area_percent_of_strongest": 100, "kinetic_energy_and_motion": "C 70%, Si 30%; stretches Si–C"}, {"frequency_cm-1": 793, "symmetry": "E", "area_percent_of_strongest": 55, "kinetic_energy_and_motion": "C 71%, Si 29%; stretches Si–C"}, {"frequency_cm-1": 794, "symmetry": "E", "area_percent_of_strongest": 23, "kinetic_energy_and_motion": "C 71%, Si 29%; stretches Si–C"}, {"frequency_cm-1": 798, "symmetry": "E", "area_percent_of_strongest": 2, "kinetic_energy_and_motion": "C 70%, Si 30%; stretches Si–C"}, {"frequency_cm-1": 798, "symmetry": "E", "area_percent_of_strongest": 8, "kinetic_energy_and_motion": "C 70%, Si 30%; stretches Si–C"}, {"frequency_cm-1": 800, "symmetry": "E", "area_percent_of_strongest": 59, "kinetic_energy_and_motion": "C 70%, Si 30%; stretches Si–C"}, {"frequency_cm-1": 845, "symmetry": "A1", "area_percent_of_strongest": "<1", "kinetic_energy_and_motion": "C 100%; stretches Si–C"}, {"frequency_cm-1": 857, "symmetry": "A1", "area_percent_of_strongest": "<1", "kinetic_energy_and_motion": "C 94%; stretches Si–C"}, {"frequency_cm-1": 857, "symmetry": "A1", "area_percent_of_strongest": "<1", "kinetic_energy_and_motion": "C 94%; stretches Si–C"}, {"frequency_cm-1": 882, "symmetry": "A1", "area_percent_of_strongest": "<1", "kinetic_energy_and_motion": "C 84%, Si 16%; stretches Si–C"}, {"frequency_cm-1": 885, "symmetry": "A1", "area_percent_of_strongest": "<1", "kinetic_energy_and_motion": "C 85%, Si 15%; stretches Si–C"}, {"frequency_cm-1": 912, "symmetry": "A1", "area_percent_of_strongest": "<1", "kinetic_energy_and_motion": "C 78%, Si 22%; stretches Si–C"}, {"frequency_cm-1": 914, "symmetry": "A1", "area_percent_of_strongest": 1, "kinetic_energy_and_motion": "C 78%, Si 22%; stretches Si–C"}, {"frequency_cm-1": 938, "symmetry": "A1", "area_percent_of_strongest": "<1", "kinetic_energy_and_motion": "C 74%, Si 26%; stretches Si–C"}, {"frequency_cm-1": 940, "symmetry": "A1", "area_percent_of_strongest": "<1", "kinetic_energy_and_motion": "C 74%, Si 26%; stretches Si–C"}, {"frequency_cm-1": 956, "symmetry": "A1", "area_percent_of_strongest": "<1", "kinetic_energy_and_motion": "C 72%, Si 28%; stretches Si–C"}, {"frequency_cm-1": 960, "symmetry": "A1", "area_percent_of_strongest": "<1", "kinetic_energy_and_motion": "C 72%, Si 28%; stretches Si–C"}, {"frequency_cm-1": 970, "symmetry": "A1", "area_percent_of_strongest": "<1", "kinetic_energy_and_motion": "C 70%, Si 30%; stretches Si–C"}, {"frequency_cm-1": 970, "symmetry": "A1", "area_percent_of_strongest": "<1", "kinetic_energy_and_motion": "C 70%, Si 30%; stretches Si–C"}], "optical_modes_by_where_symmetry_allows_them": {"Raman and infrared": "27A1 + 27E"}, "mean_electronic_permittivity": 6.6}, "measured": ["Measured on SiC (α): electronic permittivity 6.7 (from n squared).", "Measured on SiC (phase not stated): electronic permittivity 6.7 (table mostly at 300 K)."], "ground_state": {"method": "r²SCAN", "program": "our DFT code", "energy_above_hull_meV_per_atom": 0, "magnetic_order": "none"}, "notes_on_the_results": {"notes": ["In the vibration at 791 cm⁻¹, with the largest move of an atom taken as 0.1 Å, the first-order changes of length include −0.05 to +0.14 Å for Si–C (1.88 to 1.89 Å long).", "Polar modes are given at their transverse frequencies, with only the Raman area that is scattered within about 15 cm⁻¹ of those. Their longitudinal and oblique waves scatter at other frequencies, up to 978 cm⁻¹, and are left out of the lines, the total and the shares.", "The remaining notes are on the crystal's structure and ground state.", "Another structure of this formula is level with the crystal within the error of its estimate. The estimate rests on a stored DFT result in VASP's r²SCAN, shifted by a fit to the scale of our DFT code's r²SCAN. Only the shift depends on a structure that a learned potential relaxed."]}, "run_times": {"this_property": ["Our DFT code, r²SCAN DFPT Γ-point phonons, permittivity and Born charges with their ground state (28 atoms, 64 k-points, further k-points of its own for the field's response): 78 s on 16 vCPUs (AMD EPYC).", "Our DFT code, r²SCAN DFPT Raman tensors and χ⁽²⁾ with their ground state (28 atoms, 25 k-points, 338-point k-mesh for the density and further k-points of its own for the field's response): 2.0 min on 16 vCPUs (AMD EPYC).", "Together these used 52 vCPU-minutes."]}}